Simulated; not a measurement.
{"formula": "CaNiSi4O10", "space_group": "P2", "property": "Bader charges", "method": {"name": "r²SCAN+U (U = 2.4 eV on Ni), with Bader's analysis of the density", "program": "our DFT code", "known_error": "In our tests on over 100 crystals, our DFT code's and VASP's mean charges of an element differed by 0.01 e in the median, and by about 0.3 e at most, in perchlorates, where our DFT code's match a calculation with all the electrons."}, "notes": ["Sites are numbered by element in the order of the structure's list, and are given only where an element's atoms differ by 0.05 e or more.", "A Bader charge is not an oxidation state: in a salt it's usually smaller, and in an alloy it also counts how the atoms share the space.", "Our own script averages the atoms' charges, and gives any maximum of the density on a bond between two like atoms of a non-metal or metalloid to those atoms.", "The remaining notes are on the crystal's structure and ground state.", "In our tests on oxides of divalent Mn or Ni, the gap in r²SCAN with a U was mostly too narrow, by up to 1.8 eV.", "r²SCAN+U can choose the wrong magnetic order, or give one to a crystal that really has none.", "With a U, an order of the d orbitals can distort a crystal far more than it really does."], "caution": "The crystal's structure or ground state is in some doubt; see the notes after the results.", "structure": {"cell": {"a": 7.341, "b": 15.121, "c": 7.352, "beta": 90.2}, "sites": [["Ca", "1a", 0, 0, 0], ["Ca", "1a", 0, 0.4984, 0], ["Ca", "1d", 0.5, 0.0021, 0.5], ["Ca", "1d", 0.5, 0.5027, 0.5], ["Ni", "1b", 0, 0.0783, 0.5], ["Ni", "1b", 0, 0.5798, 0.5], ["Ni", "1c", 0.5, 0.4232, 0], ["Ni", "1c", 0.5, 0.9227, 0], ["Si", "2e", 0.1743, 0.3509, 0.7442], ["Si", "2e", 0.175, 0.8546, 0.2513], ["Si", "2e", 0.247, 0.8534, 0.6744], ["Si", "2e", 0.25, 0.1451, 0.8242], ["Si", "2e", 0.2508, 0.3566, 0.3243], ["Si", "2e", 0.2528, 0.648, 0.1748], ["Si", "2e", 0.3256, 0.1507, 0.2448], ["Si", "2e", 0.3258, 0.6476, 0.7513], ["O", "2e", 0.0433, 0.3747, 0.2534], ["O", "2e", 0.0445, 0.8737, 0.7531], ["O", "2e", 0.101, 0.583, 0.2505], ["O", "2e", 0.1072, 0.0759, 0.7458], ["O", "2e", 0.2016, 0.2465, 0.7775], ["O", "2e", 0.2123, 0.7518, 0.2068], ["O", "2e", 0.2407, 0.1294, 0.0446], ["O", "2e", 0.2434, 0.5818, 0.6033], ["O", "2e", 0.2454, 0.0892, 0.401], ["O", "2e", 0.2488, 0.876, 0.4564], ["O", "2e", 0.2532, 0.9218, 0.105], ["O", "2e", 0.2552, 0.4124, 0.9007], ["O", "2e", 0.2557, 0.3745, 0.5442], ["O", "2e", 0.2558, 0.6264, 0.9564], ["O", "2e", 0.288, 0.75, 0.7059], ["O", "2e", 0.3028, 0.255, 0.2824], ["O", "2e", 0.3938, 0.4255, 0.2464], ["O", "2e", 0.4004, 0.9169, 0.7546], ["O", "2e", 0.4552, 0.6277, 0.2573], ["O", "2e", 0.4576, 0.1249, 0.7573]], "relaxed_in": "r²SCAN+U (U = 2.4 eV on Ni)", "starting_structure": "a calculated one from the Alexandria database"}, "values": {"mean_charges_e": {"Ca": 1.66, "Ni": 1.37, "Si": 3.35, "O": -1.64}, "charges_of_unlike_sites_e": {"O1": -1.7, "O2": -1.7, "O3": -1.56, "O4": -1.56, "O5": -1.7, "O6": -1.7, "O7": -1.7, "O8": -1.55, "O9": -1.56, "O10": -1.7, "O11": -1.56, "O12": -1.55, "O13": -1.7, "O14": -1.7, "O15": -1.7, "O16": -1.7, "O17": -1.56, "O18": -1.55, "O19": -1.7, "O20": -1.7}, "mean_basin_volumes_Å3": {"Ca": 12.0, "Ni": 13.2, "Si": 2.7, "O": 16.7}}, "ground_state": {"method": "r²SCAN+U", "program": "our DFT code", "energy_above_hull_meV_per_atom": 59, "magnetic_order": "ferromagnetic", "kind_of_order_is_decided_in_this_method": false}, "notes_on_the_results": {"notes": ["The remaining notes are on the crystal's structure and ground state.", "The crystal's structure is within 0.1 Å of space group P2_12_12.", "The crystal's relaxation began in space group P4/ncc with 64 atoms in the primitive cell, and didn't keep that symmetry.", "The magnetic order is undecided, since the lowest states are too close to rank with confidence."]}, "run_times": {"this_property": ["Our DFT code, r²SCAN+U single point with Bader charges (64 atoms, 48 k-points, spin-polarised): 2.9 min on 16 vCPUs (AMD EPYC)."]}}